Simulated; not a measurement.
{"formula": "Ca2CuZn2P3", "space_group": "P6_3/mmc", "property": "point defect", "of": {"defect": "Ca vacancy"}, "method": {"name": "HSE06 supercell at one k-point, with the atoms held where r²SCAN left them after a search in PBEsol, and corrected for its size", "program": "VASP 6.6.1, with our DFT code for the band gap and the permittivities, our DFT code for the step to the valence-band top, and pydefect 0.10.1 for the correction", "known_error": "This sort of defect wasn't checked systematically, but donors' levels deeper than 0.1 eV were 0.3 eV from measured ones on average, and anion vacancies' 0.5 eV. Any check of this hybrid's levels against measurement, here or in the notes, used r²SCAN's step from the supercell's highest filled level to the valence-band top. None was repeated with the hybrid's own step, which is used here. That step is calculated in our DFT code, and is taken to be the same in VASP."}, "notes": ["Charges from +2 to −2 were calculated, in a supercell of 112 atoms whose images lie 10.6 Å apart. There, at one mean-value k-point, away from Γ, VASP relaxed 19 defect structures with PBEsol, and then, with r²SCAN, the best at each charge that the defect held. A relaxation stops, often at its first step in the second functional, once it is predicted to gain under 4 meV more in the first or 8 meV in the second, and that gain is counted. One that runs out of steps may have up to 50 meV left. The size correction (after Kumagai and Oba) uses a static permittivity of 16 to 20 by axis."], "caution": "Some of these results are doubtful; see the notes after them.", "structure": {"cell": {"a": 4.015, "c": 21.465}, "sites": [["Ca", "4e", 0, 0, 0.1586], ["Cu", "2c", "1/3", "2/3", 0.25], ["Zn", "4f", "1/3", "2/3", 0.5424], ["P", "2d", "1/3", "2/3", 0.75], ["P", "4f", "1/3", "2/3", 0.0749]], "relaxed_in": "r²SCAN", "starting_structure": "a measured one from the Crystallography Open Database"}, "values": {"host_band_gap_eV": 0.88, "stable_charges": [0, -1, -2], "further_charges_may_be_stable": true, "transition_levels": [{"charges": "0/-1", "above_valence_band_eV": null, "below_conduction_band_eV": null}, {"charges": "-1/-2", "above_valence_band_eV": null, "below_conduction_band_eV": null}]}, "ground_state": {"method": "r²SCAN", "program": "our DFT code", "energy_above_hull_meV_per_atom": 0, "magnetic_order": "none"}, "notes_on_the_results": {"notes": ["VASP then ran HSE06 on two of the defect's structures and on the perfect cell, with the atoms held. Those are the states that were stable in r²SCAN or might become so, and the hybrid hasn't tested any other charge. The valence-band top is the perfect cell's highest level, moved by HSE06's own step from its k-point to the true top, and the gap of 0.9 eV is HSE06's by our DFT code. The step from the perfect cell's highest filled level to the valence-band top is 0.50 eV, by two HSE06 runs in our DFT code on r²SCAN's structures: the perfect supercell at its one k-point, and the crystal's own cell on a k-mesh. Having only one k-point shifts that level, usually downwards through the exact exchange, and counting the step from it cancels that error.", "A carrier is widely spread in the hybrid. In so small a cell its exchange with itself and the size correction then make its level too deep, so that isn't settled. In our tests such acceptors came out 0.15 to 0.35 eV deeper than measured.", "As the Fermi level rises through the gap, the defect's charge goes from 0 to −1, then −2. (0/−1) isn't settled: at a charge of 0, a further hole may well be held like the one before it, but this method can't show by how much. (−1/−2) isn't settled, and came out 0.06 eV above the valence-band top and 0.82 eV below the conduction-band bottom. It isn't known whether the defect can turn positive.", "Counting from the valence-band top, the study from r²SCAN's energies, in the same gap, has (0/−1) not settled; (−1/−2) not settled. Not all of that study's levels are settled.", "At a charge of −2, its 6 nearest P (at first 2.93 to 3.04 Å away) move about 0.05 Å outwards, its 3 nearest Cu (at first 3.04 Å away) move about 0.05 Å inwards, and its 3 nearest Zn (at first 3.40 Å away) move about 0.1 Å inwards. At a charge of −1, with one unpaired electron, its 6 nearest P (at first 2.93 to 3.04 Å away) move about 0.05 Å outwards, its 3 nearest Cu (at first 3.04 Å away) move about 0.1 Å inwards, and its 3 nearest Zn (at first 3.40 Å away) move about 0.05 Å inwards.", "At a charge of −1 a carrier has a wide orbital, which in so small a cell gains up to 0.06 eV too much by exchange with itself, so it may be bound that much less.", "At a charge of 0 or above, the vacancy's holes can bond the anions around it in many ways. So further starting structures brought those anions together, or moved one towards the empty site. The most promising new structures, if any, were also relaxed in r²SCAN, and count where it finds them clearly lower. A still lower one isn't ruled out. Not every starting structure settled in the search for a distortion that traps a hole at a charge of −2, so a lower state at a charge of −1 may have been missed.", "The remaining notes are on the crystal's structure and ground state.", "In r²SCAN, a gap as narrow as this crystal's is often half the real one, or less."]}, "run_times": {"this_property": ["Our DFT code, r²SCAN single point (16 atoms, 72 k-points): 12 s on 4 vCPUs (AMD EPYC).", "Our DFT code, HSE06 single point with band energies (16 atoms, 98 k-points, bands at 1 k-point): 2.2 min on 16 vCPUs (AMD EPYC).", "Our DFT code, r²SCAN single point with band energies (16 atoms, 98 k-points, bands at 4 k-points): 12 s on 4 vCPUs (AMD EPYC).", "Our DFT code, r²SCAN DFPT Γ-point phonons, permittivity and Born charges with their ground state (16 atoms, 162 k-points, further k-points of its own for the field's response): 1.8 min on 16 vCPUs (AMD EPYC).", "pydefect, finite-size charge corrections, 17 runs: 2 to 5 s each on 4 vCPUs, summing to 43 s.", "Our DFT code, HSE06 single point of the perfect supercell for the step to the valence-band top (112 atoms, 1 k-point): 2.0 min on 16 vCPUs (Intel Xeon).", "Our DFT code, HSE06 single point with band edges for the step to the valence-band top (16 atoms, 98 k-points): 67 s on 16 vCPUs (Intel Xeon).", "Its runs, timed or not, include those on the perfect crystal, and the semilocal search for the defect's structures."]}}